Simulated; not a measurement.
{"formula": "Cs4KLiGa2F12", "space_group": "R-3m", "property": "electronic permittivity and Born charges", "method": {"name": "HSE06 perturbation theory, with the ions held, on the structure from r²SCAN", "program": "dft", "known_error": "In our tests of HSE06 on 19 crystals without moments, the electronic permittivity was typically 2% from the measured one, and at worst 35% too low."}, "notes": ["The indices and the reflectance, at normal incidence, hold well below the gap and above the vibrations, and the polarisability is by Clausius and Mossotti's relation. A single permittivity is a mean over directions, and the single index and the reflectance follow from the mean electronic permittivity. The principal indices are listed lowest first, and the birefringence is their spread.", "Tensors have x along a and y in the plane of a and b, and a Born tensor is that of the atom at its site's listed position, with a row for each direction of the field. An element's sites are numbered in the structure's order.", "The structure's stability wasn't tested in HSE06.", "The remaining notes are on the crystal's structure and ground state.", "The gap of a halide in r²SCAN is typically 25 to 35% too narrow, by our tests."], "values": {"electronic_permittivity": 2.15, "refractive_index": 1.47, "principal_refractive_indices": [1.463, 1.469, 1.469], "birefringence": 0.006, "reflectance_below_the_gap": 0.036, "electronic_polarisability_Å3_per_formula_unit": 23.3, "electronic_permittivity_tensor": [[2.16, 0, 0], [0, 2.16, 0], [0, 0, 2.14]], "born_charges_e": [{"site": "Cs1", "mean": 1.34, "tensor": [[1.39, 0, 0], [0, 1.39, 0], [0, 0, 1.23]]}, {"site": "Cs2", "mean": 1.33, "tensor": [[1.34, 0, 0], [0, 1.34, 0], [0, 0, 1.3]]}, {"site": "K", "mean": 1.26}, {"site": "Li", "mean": 1.05, "tensor": [[0.95, 0, 0], [0, 0.95, 0], [0, 0, 1.24]]}, {"site": "Ga", "mean": 2.93, "tensor": [[2.92, 0, 0], [0, 2.92, 0], [0, 0, 2.94]]}, {"site": "F1", "mean": -1.12, "tensor": [[-1.18, 0.12, -0.18], [0.12, -1.05, 0.1], [-0.15, 0.08, -1.14]]}, {"site": "F2", "mean": -1.13, "tensor": [[-1.2, 0.11, -0.19], [0.11, -1.08, 0.11], [-0.2, 0.12, -1.1]]}]}, "structure": {"cell": {"a": 6.311, "c": 30.552}, "sites": [["Cs", "6c", 0, 0, 0.1331], ["Cs", "6c", 0, 0, 0.2862], ["K", "3a", 0, 0, 0], ["Li", "3b", 0, 0, 0.5], ["Ga", "6c", 0, 0, 0.416], ["F", "18h", 0.1369, 0.8631, 0.4556], ["F", "18h", 0.143, 0.857, 0.6181]], "relaxed_in": "r²SCAN", "starting_structure": "a calculated one from the Materials Project"}, "ground_state": {"method": "r²SCAN", "program": "dft", "energy_above_hull_meV_per_atom": 0, "magnetic_order": "none"}, "run_times": {"this_property": ["HSE06 single point (20 atoms, 16 k-points): 17 s on 16 vCPUs (AMD EPYC).", "HSE06 DFPT permittivity and Born charges with their ground state (20 atoms, 16 k-points, further k-points of its own for the field's response): 56 s on 16 vCPUs (AMD EPYC).", "Together these used 19 vCPU-minutes."]}}